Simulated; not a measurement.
{"formula": "Ca5SbP2", "space_group": "I4/mcm", "property": "electric field gradients and quadrupole couplings", "method": {"name": "r²SCAN+rVV10", "program": "dft", "known_error": "In our tests on 74 crystals, none a known magnet or with a U, 83 quadrupole couplings lay typically 10% from the measured ones, but small ones can be far off, and in four salts with nearly degenerate d orbitals Fe's Mössbauer splittings were mostly 1.6 to 3 times too large."}, "notes": ["The gradients are for atoms at rest. Vzz is the tensor's principal value of largest size. A coupling is the size of eQVzz/h, for the isotope's tabulated quadrupole moment Q (Stone, IAEA, INDC(NDS)-0833, 2021). A site's number counts its element's sites in the structure's order.", "Spin–orbit coupling is left out, which can move the gradients at and beside Sb. In our tests it moved some heavy elements' by next to nothing, and Bi's in Bi₂Se₃ by over half.", "The gradients are those of the magnetic state, whose order, uneven filling of the orbitals or slight distortion can give a site a gradient or an asymmetry that the structure's symmetry forbids. Where it makes a site's atoms differ, the largest is given. An NQR line leaves out the hyperfine field of that order, which would split it.", "The remaining notes are on the crystal's structure and ground state.", "r²SCAN+rVV10 can choose the wrong magnetic order, or give one to a crystal that really has none."], "caution": "The crystal's structure or ground state is in some doubt; see the notes after the results.", "structure": {"cell": {"a": 7.919, "c": 13.588}, "sites": [["Ca", "4c", 0, 0, 0], ["Ca", "16l", 0.1508, 0.6508, 0.1322], ["Sb", "4a", 0, 0, 0.25], ["P", "8h", 0.3423, 0.8423, 0]], "relaxed_in": "r²SCAN+rVV10", "starting_structure": "a guess, made by putting other elements into another crystal's structure, and relaxing or resizing it with learned potentials"}, "values": {"sites": {"Ca1": {"Vzz_1e21_V_per_m2": 3.0, "asymmetry": 0.0, "isotope": "43Ca", "quadrupole_coupling_size_MHz": 2.96, "highest_NQR_line_MHz": 0.633}, "Ca2": {"Vzz_1e21_V_per_m2": -1.31, "asymmetry": 0.04, "isotope": "43Ca", "quadrupole_coupling_size_MHz": 1.29, "highest_NQR_line_MHz": 0.277}, "Sb": {"Vzz_1e21_V_per_m2": -3.74, "asymmetry": 0.0, "Vzz_axis": "along c (towards a neighbouring Ca)", "isotope": "121Sb", "quadrupole_coupling_size_MHz": 49.1, "highest_NQR_line_MHz": 14.7}, "P": {"Vzz_1e21_V_per_m2": -1.78, "asymmetry": 0.19}}}, "ground_state": {"method": "r²SCAN+rVV10", "program": "dft", "energy_above_hull_meV_per_atom": 0, "magnetic_order": "ferromagnetic", "kind_of_order_is_decided_in_this_method": false}, "notes_on_the_results": {"notes": ["By Löwdin's projections, Sb's p orbital along the axis of Vzz holds 1.42 electrons, and the two across it 1.42 each on average. These counts move charge from anions to cations, so they compare only between sites with like neighbours, and to about 0.03 electron. In our tests an imbalance of under 0.2 electron followed the gradient poorly.", "The remaining notes are on the crystal's structure and ground state.", "The magnetic order is undecided, since a rougher run with opposed spins, which are slight within the atomic spheres, ended near or below parallel spins and wasn't followed up.", "In r²SCAN+rVV10, a gap as narrow as this crystal's is often half the real one, or less."]}, "run_times": {"this_property": ["r²SCAN+rVV10 single point with electric field gradients (16 atoms, 5×5×5 k-mesh, spin-polarised): 25 s on 16 vCPUs (AMD EPYC).", "r²SCAN+rVV10 single point (16 atoms, 5×5×5 k-mesh, spin-polarised): 33 s on 16 vCPUs (AMD EPYC).", "Together these used 15 vCPU-minutes."]}}